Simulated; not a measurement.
{"formula": "Rb2AgU2S6", "space_group": "C2/m", "property": "band gap", "method": {"name": "HSE06, without phonons or spin–orbit coupling", "program": "dft", "known_error": "We have no test on such magnets, and in our tests on four magnetic dioxides of actinides HSE06 missed the measured gap by 0.3 eV on average."}, "notes": ["HSE06 with spin–orbit coupling isn't set up here for magnets.", "Spin–orbit coupling, which is left out, splits a partly filled f shell, and may change this gap markedly.", "Coordinates of k are in the reciprocal axes of the conventional cell.", "The remaining notes are on the crystal's structure and ground state.", "A partly filled 5f shell has several states in r²SCAN, and a calculation can end in one that is up to 0.1 eV per atom above the lowest, with another gap and another ranking of the magnetic orders.", "The ground state's moments on uranium are the spins alone, without the orbital moments that spin–orbit coupling brings. The real moments on uranium, and their order, may be quite different, or they may vanish.", "r²SCAN puts the filled 5f levels of uranium too high and the empty ones too low, so the real gap may be much wider than r²SCAN's.", "r²SCAN+rVV10 can choose the wrong magnetic order, or give one to a crystal that really has none."], "caution": "The crystal's structure or ground state is in some doubt; see the notes after the results.", "structure": {"cell": {"a": 6.804, "b": 12.046, "c": 7.993, "beta": 104.84}, "sites": [["Rb", "4g", 0, 0.1543, 0], ["Ag", "2c", 0, 0, 0.5], ["U", "4h", 0, 0.3349, 0.5], ["S", "4i", 0.2918, 0, 0.3119], ["S", "8j", 0.2356, 0.1807, 0.6914]], "relaxed_in": "r²SCAN+rVV10", "starting_structure": "a calculated one from the Alexandria database"}, "values": {"band_gap_eV": 0.53, "gap_type": "direct", "valence_top_at": "zone-boundary point k = (0.5, 0.5, 0)", "conduction_bottom_at": "zone-boundary point k = (0.5, 0.5, 0)", "least_direct_gap_eV": 0.53, "band_gap_with_spin_orbit_eV": null}, "ground_state": {"method": "r²SCAN+rVV10", "program": "dft", "energy_above_hull_meV_per_atom": 42, "band_gap_eV": 0.14, "band_gap_with_spin_orbit_eV": 0.0, "magnetic_order": "ferromagnetic", "kind_of_order_is_decided_in_this_method": false}, "notes_on_the_results": {"notes": ["Both edges belong to the majority spin.", "The remaining notes are on the crystal's structure and ground state.", "The magnetic order is undecided, since an order that lay near or below parallel spins in rougher runs has no final run on this structure.", "A distortion to a lower symmetry shifts atoms by up to 0.01 Å, which is averaged out in the structure that is given."]}, "run_times": {"this_property": ["HSE06 single point with band energies, 3 runs (11 atoms, 3×3×3 k-mesh, spin-polarised): from 7.9 min to 11 min (both of those: bands at 9 k-points) on 16 vCPUs (Intel Xeon), summing to 28 min.", "PBEsol+U single point, 2 runs (11 atoms, 12 k-points, spin-polarised): 21 s to 3.0 min each on 4 vCPUs (Intel Xeon).", "PBEsol+U search for the lowest filling of the orbitals (11 atoms, 12 k-points, spin-polarised, light settings): 6.1 min on 4 vCPUs (Intel Xeon).", "Together these used 8.1 vCPU-hours."]}}